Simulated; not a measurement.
{"formula": "CsGdBeF6", "space_group": "P2_1/m", "property": "electric field gradients and quadrupole couplings", "method": {"name": "r²SCAN", "program": "dft", "known_error": "In our tests on 74 crystals, none a known magnet or with a U, 83 quadrupole couplings lay typically 10% from the measured ones, but small ones can be far off, and in four salts with nearly degenerate d orbitals Fe's Mössbauer splittings were mostly 1.6 to 3 times too large."}, "notes": ["The gradients are for atoms at rest. Vzz is the tensor's principal value of largest size. A coupling is the size of eQVzz/h, for the isotope's tabulated quadrupole moment Q (Stone, IAEA, INDC(NDS)-0833, 2021). A site's number counts its element's sites in the structure's order.", "Spin–orbit coupling is left out, which can move the gradients at and beside Gd. In our tests it moved some heavy elements' by next to nothing, and Bi's in Bi₂Se₃ by over half.", "The gradient at Gd is less sure than the known error says: in our tests on three metals, Gd's was 0.4 to 1.6 times the measured one.", "The gradients are those of the magnetic state, whose order, uneven filling of the orbitals or slight distortion can give a site a gradient or an asymmetry that the structure's symmetry forbids. Where it makes a site's atoms differ, the largest is given. An NQR line leaves out the hyperfine field of that order, which would split it.", "The remaining notes are on the crystal's structure and ground state.", "The gap of a halide in r²SCAN is typically 25 to 35% too narrow, by our tests.", "r²SCAN can choose the wrong magnetic order, or give one to a crystal that really has none."], "caution": "Some of these results are doubtful; see the notes after them.", "structure": {"cell": {"a": 6.617, "b": 5.979, "c": 7.582, "beta": 114.88}, "sites": [["Cs", "2e", 0.1048, 0.25, 0.2297], ["Gd", "2e", 0.4031, 0.25, 0.8222], ["Be", "2e", 0.7656, 0.25, 0.5294], ["F", "2e", 0.0096, 0.25, 0.689], ["F", "2e", 0.6106, 0.25, 0.6356], ["F", "4f", 0.275, 0.5409, 0.6017], ["F", "4f", 0.3158, 0.5007, 0.0119]], "relaxed_in": "r²SCAN", "starting_structure": "a guess, made by putting other elements into another crystal's structure, and relaxing or resizing it with learned potentials"}, "values": {"sites": {"Cs": {"Vzz_1e21_V_per_m2": 2.12, "asymmetry": 0.13, "isotope": "133Cs", "quadrupole_coupling_size_MHz": 0.176, "highest_NQR_line_MHz": 0.038}, "Gd": {"Vzz_1e21_V_per_m2": 7.45, "asymmetry": 0.84, "isotope": "155Gd", "quadrupole_coupling_size_MHz": 229, "highest_NQR_line_MHz": 127}, "Be": {"Vzz_1e21_V_per_m2": -0.043, "asymmetry": 0.92, "Vzz_axis": "at 32° to its shortest bond (to F)", "isotope": "9Be", "quadrupole_coupling_size_MHz": 0.055, "highest_NQR_line_MHz": 0.031}, "F1": {"Vzz_1e21_V_per_m2": 7.68, "asymmetry": 0.06}, "F2": {"Vzz_1e21_V_per_m2": 8.04, "asymmetry": 0.03}, "F3": {"Vzz_1e21_V_per_m2": 7.7, "asymmetry": 0.19}, "F4": {"Vzz_1e21_V_per_m2": 2.85, "asymmetry": 0.03}}}, "ground_state": {"method": "r²SCAN", "program": "dft", "energy_above_hull_meV_per_atom": 0, "magnetic_order": "ferromagnetic", "kind_of_order_is_decided_in_this_method": false}, "notes_on_the_results": {"notes": ["Where the asymmetry is near 1, Vzz's sign and axis say little.", "The remaining notes are on the crystal's structure and ground state.", "The magnetic order is undecided, since the lowest states are too close to rank with confidence."]}, "run_times": {"this_property": ["r²SCAN single point with electric field gradients (18 atoms, 150 k-points, spin-polarised): 46 s on 16 vCPUs (Intel Xeon)."]}}